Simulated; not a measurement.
{"formula": "Sc2S3", "space_group": "P-1", "property": "point defect", "of": {"defect": "S vacancy", "site": ["S", "2i", 0.3467, 0.218, 0.3815]}, "method": {"name": "HSE06 supercell at one k-point, with the atoms held where r²SCAN left them after a search in PBEsol, and corrected for its size", "program": "VASP 6.6.1, with our DFT code for the band gap and the permittivities, and pydefect 0.10.1 for the correction", "known_error": "Seven anion vacancies' levels were 0.5 eV from measured ones on average."}, "notes": ["A shallow level's depth isn't the hybrid's own, since the model takes its mass and permittivity from the study in r²SCAN.", "The remaining notes are on the crystal's structure and ground state.", "The gap in r²SCAN is typically 20 to 30% too narrow, by our tests."], "caution": "Some of these results are doubtful; see the notes after them.", "values": {"host_band_gap_eV": 2.23, "stable_charges": [2, 1, 0], "further_charges_may_be_stable": true, "transition_levels": [{"charges": "+2/+1", "above_valence_band_eV": 2.07, "below_conduction_band_eV": 0.16, "kind": "shallow donor"}, {"charges": "+1/0", "above_valence_band_eV": 2.19, "below_conduction_band_eV": 0.04, "kind": "shallow donor"}]}, "structure": {"cell": {"a": 6.41, "b": 6.409, "c": 12.266, "alpha": 79.98, "beta": 85.02, "gamma": 60.04}, "sites": [["Sc", "1a", 0, 0, 0], ["Sc", "1g", 0, 0.5, 0.5], ["Sc", "2i", 0.3324, 0.3327, 0], ["Sc", "2i", 0.3329, 0.8409, 0.4778], ["Sc", "2i", 0.3349, 0.7474, 0.7531], ["S", "2i", 0.0086, 0.7069, 0.8806], ["S", "2i", 0.0258, 0.1134, 0.6186], ["S", "2i", 0.3214, 0.4858, 0.6185], ["S", "2i", 0.3335, 0.0309, 0.8806], ["S", "2i", 0.343, 0.6171, 0.1213], ["S", "2i", 0.3467, 0.218, 0.3815]], "relaxed_in": "r²SCAN", "starting_structure": "a guess, made by putting other elements into another crystal's structure, and relaxing or resizing it with learned potentials"}, "ground_state": {"method": "r²SCAN", "program": "our DFT code", "energy_above_hull_meV_per_atom": 12, "magnetic_order": "none"}, "notes_on_the_results": {"notes": ["Charges from +2 to 0 were calculated, in a supercell of 60 atoms whose images lie 11.1 Å apart. There, at one mean-value k-point, away from Γ, VASP relaxed seven defect structures with PBEsol, and then, with r²SCAN, the best at each charge that the defect held. A relaxation stops, often at its first step in the second functional, once it is predicted to gain under 4 meV more in the first or 8 meV in the second, and that gain is counted. One that runs out of steps may have up to 50 meV left. The size correction (after Kumagai and Oba) uses a static permittivity of 19 to 20 by axis. Of three sites it is on the one that is lowest at a charge of +2, by 0.17 and 0.53 eV in PBEsol. Its other charges were started only there, and on another site its levels may differ. Of the six sites that S has, only three were calculated.", "VASP then ran HSE06 on two of the defect's structures and on the perfect cell, with the atoms held. Those are the states that were stable in r²SCAN or might become so, and the hybrid hasn't tested any other charge. The valence-band top is the perfect cell's highest level, moved by r²SCAN's step from its k-point to the true top, and the gap of 2.2 eV is HSE06's by our DFT code.", "As the Fermi level rises through the gap, the defect's charge goes from +2 to +1, then 0. (+2/+1) is shallow: no deeper state of its electron was found, and a hydrogen-like model with a calculated band mass of 1.1 free-electron masses binds it by roughly 0.16 eV. (+1/0) is shallow: no deeper state of its electron was found, and a hydrogen-like model with a calculated band mass of 1.1 free-electron masses binds it by roughly 0.039 eV. No negative state was found to be stable in the gap.", "Counting from the valence-band top, the study from r²SCAN's energies, in the same gap, has (+2/+1) shallow, about 0.16 eV from the conduction-band bottom by a hydrogen-like model; (+1/0) shallow, about 0.039 eV from the conduction-band bottom by a hydrogen-like model.", "At a charge of +2, its 4 nearest Sc (at first 2.54 to 2.64 Å away) move about 0.3 Å outwards.", "In HSE06 some of the charge is in a band at a charge of +1, so that state is left out.", "No run was made at a negative charge, since the search stops where PBEsol shows no level of the defect's own for more electrons, so such a state isn't ruled out.", "These further numbers aren't settled. A state at a charge of +1 isn't counted, since some of the charge is in a band. If it is counted, then by HSE06's own states, at +2 and +1, (+2/+1) lies 0.20 eV below the conduction-band bottom. The energy of so spread an electron depends on the cell. At its one k-point, the perfect crystal's lowest empty level lies 0.14 eV above the conduction-band bottom, and the electron gains up to 0.10 eV by exchange with itself.", "The remaining notes are on the crystal's structure and ground state.", "The crystal lies 12 meV per atom above another structure of this formula, one from the Materials Project in space group Fddd."]}, "run_times": {"this_property": ["Our DFT code, r²SCAN single point (20 atoms, 24 k-points): 12 s on 4 vCPUs (AMD EPYC).", "Our DFT code, HSE06 single point with band energies (20 atoms, 30 k-points, bands at 5 k-points): 3.9 min on 32 vCPUs (AMD EPYC).", "Our DFT code, r²SCAN single point with band energies (20 atoms, 60 k-points, bands at 4 k-points): 14 s on 16 vCPUs (AMD EPYC).", "Our DFT code, r²SCAN DFPT Γ-point phonons, permittivity and Born charges with their ground state (20 atoms, 40 k-points, further k-points of its own for the field's response): 1.8 min on 16 vCPUs (AMD EPYC).", "pydefect, finite-size charge corrections, 8 runs: 2 s each on 4 vCPUs, summing to 16 s.", "Its runs, timed or not, include those on the perfect crystal, and the semilocal search for the defect's structures."]}}